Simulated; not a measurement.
{"formula": "La8Sb3AsTe4", "space_group": "R-3m", "property": "Mössbauer parameters", "of": {"nucleus": "121Sb"}, "method": {"name": "r²SCAN+rVV10", "program": "dft", "known_error": "In our tests its isomer shifts missed 16 measured ones by 0.5 mm/s on average, and its quadrupole couplings missed 83 measured ones of various elements, three of them Sb's, by 10% in the median."}, "notes": ["The parameters are for atoms at rest. Velocities are for the γ ray of 37.13 keV. The coupling is eQVzz, for the ground level's tabulated quadrupole moment Q of −543 mb (Stone, IAEA, INDC(NDS)-0833, 2021).", "The isomer shift is against InSb, from the density at the nucleus by a straight line that is fitted to the measured shifts of 16 sites. In our tests that line put InSb itself at +0.47 mm/s, and not at zero. How well it ranks similar crystals hasn't been tested.", "Spin–orbit coupling is left out, which can move the gradients at and beside Sb and Te. In our tests it moved some heavy elements' by next to nothing, and Bi's in Bi₂Se₃ by over half."], "structure": {"cell": {"a": 9.112, "c": 22.462}, "sites": [["La", "6c", 0, 0, 0.2473], ["La", "18h", 0.1619, 0.8381, 0.5782], ["Sb", "9d", 0.5, 0, 0.5], ["As", "3b", 0, 0, 0.5], ["Te", "3a", 0, 0, 0], ["Te", "9e", 0.5, 0, 0]], "relaxed_in": "r²SCAN+rVV10", "starting_structure": "a calculated one from the Alexandria database"}, "values": {"sites": {"Sb": {"isomer_shift_mm_per_s": 1.2, "quadrupole_coupling_mm_per_s": -0.64, "Vzz_1e21_V_per_m2": 1.47, "asymmetry": 0.13, "Vzz_axis": "at 51° to its shortest bond (to La)"}}}, "ground_state": {"method": "r²SCAN+rVV10", "program": "dft", "energy_above_hull_meV_per_atom": 8, "magnetic_order": "none"}, "notes_on_the_results": {"notes": ["By Löwdin's projections, Sb's valence shell holds 1.51 s and 3.88 p electrons, of which the p orbital along the axis of Vzz holds 1.30 electrons, and the two across it 1.29 each on average. These counts move charge from anions to cations, so they compare only between sites with like neighbours, and to about 0.03 electron. In our tests an imbalance of under 0.2 electron followed the gradient poorly. In a few test crystals an s electron was worth about −19 mm/s of shift, and a p electron +1."]}, "run_times": {"this_property": ["r²SCAN+rVV10 single point with electric field gradients, 2 runs (16 atoms): 20 s (6×6×6 k-mesh) and 35 s (7×7×7 k-mesh) on 16 vCPUs (AMD EPYC).", "r²SCAN+rVV10 single point (16 atoms, 432 k-points): 42 s on 16 vCPUs (AMD EPYC).", "Together these used 26 vCPU-minutes."]}}